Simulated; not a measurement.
{"formula": "AuPb3", "space_group": "I-42m", "property": "optical response and colour of a metal", "method": {"name": "r²SCAN", "program": "dft", "known_error": "In our tests on 21 metals, its reflectance near 633 nm missed the measured one by 4 percentage points in the median, but by 19 to 28 in copper, TiN and AuAl₂, and in an earlier test by 38 in VN."}, "notes": ["The spectrum is that of independent particles, without local fields or spin–orbit coupling. The free electrons' damping isn't calculated, but taken as 0.1 eV. The transitions between bands are smeared by 0.1 eV, and their lifetimes, which would smooth peaks and dips, are left out.", "A reflectance is a flat surface's at normal incidence, and the colour is that of its mirror reflection in daylight. They and ε are means over polarisations. The film is free-standing and has that mean ε, and the sunlight is AM1.5G. The sphere is far smaller than the wavelength, and a value for a range is a mean over photon energy.", "r²SCAN puts the filled d bands of Au too high, so any transitions from them begin too low, in a true metal by some tenths of an eV.", "The lowest plasmon is taken as the first energy at which ε₁ rises through zero with an ε₂ under 2, or under 5 if that zero is sharp. The strongest peak of energy loss can lie far higher. Over 8 eV ε₁ often grazes zero, so the plasmon can be many eV wide, and another zero could have counted. Its energy hasn't been tested against measurement."], "structure": {"cell": {"a": 12.13, "c": 5.98}, "sites": [["Au", "8f", 0.2949, 0, 0], ["Pb", "8g", 0.3601, 0, 0.5], ["Pb", "8i", 0.0961, 0.0961, 0.255], ["Pb", "8i", 0.2006, 0.2006, 0.7724]], "relaxed_in": "r²SCAN", "starting_structure": "a measured one from the Crystallography Open Database"}, "values": {"unscreened_plasma_energy_of_free_electrons_eV": 3.93, "least_unscreened_plasma_energy_over_polarisations_eV": 3.44, "polarisation_of_plasmon_and_onset": "along c", "lowest_plasmon_eV": 11.16, "interband_onset_eV": null, "reflectance_percent": {"450 nm": 72, "550 nm": 73, "633 nm": 74, "650 nm": 74}, "permittivity_at_633_nm": {"ε1": -20, "ε2": 28}, "interband_ε2": {"0.5 eV": 205, "0.75 eV": 107, "1 eV": 74, "1.25 eV": 49, "1.5 eV": 41, "2 eV": 27, "3 eV": 13, "5 eV": 4.0}, "plasmonic_quality_−ε1/ε2_at_633_nm": 0.72, "colour_CIELAB": {"L*": 88, "a*": 1, "b*": 1, "C*": 1}, "sunlight_absorbed_by_an_opaque_piece_percent": 24, "daylight_through_a_10_nm_film_percent": 15, "width_of_hyperbolic_range_eV": 0.0, "absorption_of_a_small_sphere_in_water_um2_per_um3": {"400 to 700 nm": 9.8, "700 to 1350 nm": 2.4}, "mean_interband_ε2_from_800_to_2500_nm": 84}, "ground_state": {"method": "r²SCAN", "program": "dft", "energy_above_hull_meV_per_atom": 1, "magnetic_order": "none"}, "notes_on_the_results": {"notes": ["The free electrons' plasma energy is 3.93 eV (3.4 across c and 4.8 along c). The plasmon is given for light polarised along c, where the crystal conducts best. With the transitions between bands, the lowest plasmon lies at 11.16 eV, where that polarisation's ε₁ rises through zero and ε₂, with the free electrons' part, is 0.80.", "For light polarised along c, the ε₂ of the transitions between bands is already over 1 at 0.3 eV, the lowest energy that is looked at, so no onset is given. A clear window, in which it stays under 1 just above the plasmon, is looked for only where the plasmon lies under 5 eV.", "The absorption of a small sphere of it in water has no strong, clear peak between 0.5 and 5 eV, but rises to 105 μm² per μm³ by 5 eV. The sphere's plasmon needs ε₁ near −3.5 and a small ε₂."]}, "run_times": {"this_property": ["r²SCAN single point with independent-particle optics (16 atoms, 160 k-points, 80-point k-mesh for the optics, 246 bands, k·p interpolation between the k-points): 3.2 min on 4 vCPUs (AMD EPYC)."]}}